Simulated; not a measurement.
{"formula": "LaAuOTe", "space_group": "Cmme", "property": "phonon spectrum", "method": {"name": "harmonic phonons by finite displacements in r²SCAN", "program": "The DFT code for the forces and phonopy 4.13 for the dynamical matrices, with our own scripts for the force constants, their interpolation and the sums", "known_error": "In our tests of r²SCAN on insulators without moments, the highest optical frequency at Γ, without any longitudinal shift, was typically 1.3% from the measured one (91 crystals) and the entropy at 298 K 1.2% (62), with nine in ten within about 6 and 4%, but one soft polar mode was 30% too low. Those tests had phonopy's usual interpolation, and not this one, which hasn't been tested against measurement. It's least sure for the softest sound waves, which it can make too stiff or too soft, and so for the displacements, above all in layers, chains or molecules."}, "notes": ["The force constants are from frozen waves at 6 distinct wavevectors, on a superlattice that is at least 8 Å across. One further wave was calculated apart, and the interpolation doesn't use it.", "The LO–TO splitting is from Born charges and ε∞ found by perturbation theory with r²SCAN.", "The optical frequencies at Γ are without the shift of the longitudinal modes.", "On a superlattice under 10 Å across the displacements may be off by 5% or more, since it has few of the long waves on which they rest.", "The sums over the modes are given whether or not the crystal survives to each temperature, and leave out anharmonicity and thermal expansion.", "An instability between the calculated wavevectors could be missed, as could a weak one to a uniform strain.", "The Debye temperature is that of a Debye spectrum with the same mean frequency, and can lie far from the usual one, which rests on the sound waves.", "Wavevectors q are in the reciprocal axes of the conventional cell.", "The values leave out spin–orbit coupling.", "The remaining notes are on the crystal's structure and ground state.", "With spin–orbit coupling a gap in r²SCAN is usually too narrow, so it needn't be nearer the real one than the gap without."], "caution": "The crystal's structure or ground state is in some doubt; see the notes after the results.", "values": {"has_imaginary_modes": false, "highest_frequency_cm-1": 496, "optical_frequencies_at_gamma_cm-1": [32, 34, 49, 56, 72, 72, 76, 79, 103, 122, 129, 146, 155, 177, 185, 260, 271, 292, 377, 387, 403], "highest_longitudinal_frequency_at_gamma_cm-1": 496, "frequencies_at_zone_boundary_cm-1": {"q = (0, 0, 1/2)": [20, 23, 25, 38, 42, 54, 57, 62, 63, 72, 79, 114, 122, 123, 147, 163, 171, 196, 260, 271, 292, 377, 387, 496], "q = (1/2, 1/2, 0)": [31, 31, 50, 50, 52, 52, 71, 71, 89, 89, 105, 105, 129, 129, 172, 172, 177, 177, 306, 306, 327, 327, 419, 419], "q = (1/2, 1/2, 1/2)": [31, 31, 50, 50, 52, 52, 71, 71, 87, 87, 105, 105, 131, 131, 172, 172, 176, 176, 304, 304, 327, 327, 421, 421], "q = (1, 0, 0)": [32, 35, 44, 50, 60, 73, 73, 89, 108, 115, 117, 118, 124, 148, 156, 187, 196, 201, 245, 255, 272, 273, 480, 482], "q = (1, 0, 1/2)": [32, 35, 45, 50, 62, 69, 81, 84, 105, 116, 117, 119, 126, 149, 157, 187, 194, 201, 245, 255, 273, 273, 478, 482]}, "dispersion_cm-1": {"(ζ, 0, 0)": {"ζ = 0": [0, 0, 0, 32, 35, 49, 56, 72, 76, 77, 79, 103, 122, 129, 152, 155, 177, 185, 260, 292, 347, 377, 387, 403], "ζ = 1/4*": [21, 29, 31, 39, 46, 56, 61, 62, 72, 84, 88, 116, 130, 135, 144, 161, 172, 183, 250, 303, 364, 372, 378, 402], "ζ = 1/2*": [25, 35, 36, 52, 57, 59, 61, 68, 77, 97, 116, 125, 130, 137, 163, 169, 176, 178, 239, 307, 320, 332, 430, 434], "ζ = 3/4*": [30, 35, 42, 53, 58, 69, 72, 85, 86, 111, 116, 127, 128, 141, 165, 184, 188, 189, 239, 282, 286, 290, 466, 468], "ζ = 1": [32, 35, 44, 50, 60, 73, 73, 89, 108, 115, 117, 118, 124, 148, 156, 187, 196, 201, 245, 255, 272, 273, 480, 482]}, "(0, ζ, 0)": {"ζ = 0": [0, 0, 0, 33, 34, 49, 56, 72, 72, 76, 88, 103, 122, 129, 146, 155, 177, 185, 271, 292, 346, 377, 387, 403], "ζ = 1/4*": [22, 23, 36, 41, 43, 61, 64, 67, 74, 75, 97, 108, 127, 137, 148, 154, 169, 186, 258, 304, 363, 370, 377, 408], "ζ = 1/2*": [27, 39, 49, 53, 54, 56, 63, 79, 81, 86, 115, 119, 133, 150, 152, 161, 171, 187, 246, 308, 323, 324, 429, 439], "ζ = 3/4*": [32, 39, 43, 50, 59, 69, 76, 84, 91, 101, 121, 121, 130, 148, 154, 185, 187, 192, 246, 272, 288, 291, 466, 470], "ζ = 1": [32, 35, 44, 50, 60, 73, 73, 89, 108, 115, 117, 118, 124, 148, 156, 187, 196, 201, 245, 255, 272, 273, 480, 482]}, "(0, 0, ζ)": {"ζ = 0": [0, 0, 0, 32, 34, 49, 56, 72, 72, 79, 87, 103, 122, 129, 146, 155, 177, 195, 260, 271, 292, 377, 387, 496], "ζ = 1/8*": [6, 9, 13, 31, 35, 50, 56, 70, 72, 79, 85, 104, 122, 128, 146, 156, 177, 195, 260, 271, 292, 377, 387, 496], "ζ = 1/4*": [11, 17, 26, 29, 36, 51, 56, 64, 72, 79, 79, 108, 122, 126, 147, 158, 175, 196, 260, 271, 292, 377, 387, 496], "ζ = 3/8*": [17, 23, 26, 35, 39, 55, 57, 58, 71, 72, 79, 112, 122, 124, 147, 161, 172, 196, 260, 271, 292, 377, 387, 496], "ζ = 1/2": [20, 23, 25, 38, 42, 54, 57, 62, 63, 72, 79, 114, 122, 123, 147, 163, 171, 196, 260, 271, 292, 377, 387, 496]}}, "density_of_states": {"bin_width_cm-1": 25, "percent_of_modes": [1, 14, 17, 9, 9, 8, 9, 7, 0, 1, 3, 4, 5, 2, 2, 1, 3, 2, 2, 0]}, "mean_frequency_cm-1": 160, "mean_frequency_by_element_cm-1": {"La": 127, "Au": 67, "O": 338, "Te": 107}, "debye_temperature_of_the_mean_frequency_K": 306, "widest_gap_cm-1": 37, "branch_groups": [{"branches": 18, "range_cm-1": [0, 201], "kinetic_energy_percent": {"Au": 33, "Te": 33, "La": 32}}, {"branches": 6, "range_cm-1": [238, 496], "kinetic_energy_percent": {"O": 97}}], "zero_point_energy_meV_per_atom": 29.7, "vibrational_free_energy_meV_per_atom": {"50 K": 28, "100 K": 22, "200 K": -4, "298 K": -40, "600 K": -194, "1000 K": -456}, "vibrational_entropy_J_per_K_mol_atoms": {"50 K": 7.8, "100 K": 17.4, "200 K": 30.8, "298 K": 39.8, "600 K": 56.5, "1000 K": 69.1}, "isochoric_heat_capacity_J_per_K_mol_atoms": {"50 K": 10.6, "100 K": 16.8, "200 K": 21.6, "298 K": 23.2, "600 K": 24.5, "1000 K": 24.8}, "isochoric_specific_heat_at_298_K_J_per_g_K": 0.194, "mean_on_site_force_constant_N_per_m": {"La": 156, "Au": 79, "O": 114, "Te": 102}, "rms_displacement_along_one_axis_at_298_K_Å": {"La": 0.08, "Au": 0.143, "O": 0.088, "Te": 0.1}, "rms_displacement_along_one_axis_at_0_K_Å": {"La": 0.034, "Au": 0.043, "O": 0.059, "Te": 0.039}, "rms_displacement_by_axis_at_298_K_Å": {"La": {"a": 0.074, "b": 0.077, "c": 0.089}, "Au": {"a": 0.156, "b": 0.143, "c": 0.128}, "O": {"a": 0.082, "b": 0.085, "c": 0.098}, "Te": {"a": 0.096, "b": 0.112, "c": 0.091}}}, "structure": {"cell": {"a": 5.969, "b": 6.017, "c": 10.331}, "sites": [["La", "4g", 0, 0.25, 0.3872], ["Au", "4e", 0.25, 0.25, 0], ["O", "4b", 0.25, 0, 0.5], ["Te", "4g", 0, 0.25, 0.7881]], "relaxed_in": "r²SCAN", "starting_structure": "a calculated one from the Open Quantum Materials Database"}, "ground_state": {"method": "r²SCAN", "program": "dft", "energy_above_hull_meV_per_atom": 51, "magnetic_order": "none"}, "notes_on_the_results": {"notes": ["For the interpolation, each force constant, apart from the dipoles' part, which is summed by Ewald's method, is shared among its pair's periodic images, with weights that fall as the seventh power of their distance, and the shares are then adjusted to meet Born and Huang's conditions of rotational invariance and zero stress. That leaves the modes at the superlattice's own wavevectors as they were calculated.", "Calculated apart, the lowest mode is 23 cm⁻¹ at q = (1/3, 0, 1/2), where the interpolation gives 23.", "The zone's boundary is listed only where a wave doubles the cell. The softest mode there has 54% of its kinetic energy on La and 41% on Te, and moves the atoms mostly along b.", "The dispersion's lines are in the reciprocal axes of the conventional cell, and run from Γ up to the wave that doubles the primitive cell. A point with * is interpolated, which is least sure for the lowest branches, and can make a real mode imaginary, or an imaginary one real. At ζ = 0 the longitudinal modes have their shift for that direction. On a superlattice under 10 Å across, a low mode with * can be off by half or more, as one was in our test of HfVGe.", "The remaining notes are on the crystal's structure and ground state.", "Without spin–orbit coupling, a narrow gap in r²SCAN of a compound of Sb, Te, Hg or Tl can be too wide as well as too narrow."]}, "run_times": {"this_property": ["r²SCAN single point (8 atoms, 288 k-points): 22 s on 4 vCPUs (AMD EPYC).", "r²SCAN single point, 42 runs: from 16 s (8 atoms, 288 k-points) to 2.1 min (48 atoms, 48 k-points) on 16 vCPUs, summing to 27 min.", "r²SCAN DFPT permittivity and Born charges with their ground state (8 atoms, 144 k-points, further k-points of its own for the field's response): 34 s on 16 vCPUs (AMD EPYC).", "phonopy, phonon spectrum and thermal properties from given force constants (8 atoms): 2 s on 4 vCPUs (AMD EPYC).", "phonopy, phonon spectrum and thermal properties from given force constants (8 atoms): 4 s on 1 vCPU (Intel Xeon).", "phonopy, phonon density of states from given force constants (8 atoms): 1 s on 1 vCPU (Intel Xeon).", "phonopy, phonon dispersion from given force constants (8 atoms): 1 s on 1 vCPU (Intel Xeon).", "Together these used 7.5 vCPU-hours."]}}